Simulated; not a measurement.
{"formula": "VOF3", "space_group": "Cm", "property": "effective masses", "method": {"name": "r²SCAN+rVV10 without spin–orbit coupling or phonons, as the bare bands' conductivity masses, averaged over each edge's carriers at 300 K", "program": "The DFT code and BoltzTraP2 26.3.1"}, "notes": ["A carrier's mass is the harmonic mean over directions.", "The distance to the next band is the least at one k-point, among the states within 0.1 eV of the edge.", "A density-of-states mass gives the effective density of states at 300 K, and can lie under the conductivity mass where a band isn't parabolic.", "Values are capped at 50 mₑ. A heavier mass is only rough, and the interpolation's noise can make it far too light.", "Coordinates of k are in the reciprocal axes of the conventional cell.", "The remaining notes are on the crystal's structure and ground state.", "In our tests on thirteen oxides of pentavalent V, the gap in r²SCAN was from 13% narrower than the measured one to 30% wider, and more often wider."], "caution": "Some of these results are doubtful; see the notes after them.", "values": {"electron_mass_mₑ": 34, "electron_masses_by_direction_mₑ": {"at 11° from a": 17, "along b": 45, "at 11° from the normal to the ab plane": "over 50"}, "electron_mass_within_layers_mₑ": 31, "electron_density_of_states_mass_mₑ": 18, "effective_density_of_conduction_states_at_300_K_per_cm3": 1.9e+21, "conduction_bottom_at": "zone-boundary point k = (1, 0, −0.5)", "distance_to_the_next_conduction_band_eV": 0.05, "hole_mass_mₑ": 6.1, "hole_masses_by_direction_mₑ": {"at 24° from the normal to the ab plane": 3.2, "along b": 7.1, "at 5° from [10−1]": 28}, "hole_mass_within_layers_mₑ": 5.8, "hole_density_of_states_mass_mₑ": 6.2, "effective_density_of_valence_states_at_300_K_per_cm3": 3.9e+20, "valence_top_at": "zone-boundary point k = (1, 0, −0.5)", "distance_to_the_next_valence_band_eV": 0.19}, "structure": {"cell": {"a": 12.159, "b": 7.832, "c": 5.564, "beta": 114.31}, "sites": [["V", "2a", 0, 0, 0], ["V", "2a", 0.2467, 0, 0.6805], ["V", "2a", 0.4959, 0, 0.4853], ["V", "2a", 0.7463, 0, 0.2443], ["O", "2a", 0.0975, 0, 0.2986], ["O", "2a", 0.3477, 0, 0.5644], ["O", "2a", 0.5906, 0, 0.7789], ["O", "2a", 0.8361, 0, 0.5422], ["F", "2a", 0.0897, 0, 0.8193], ["F", "2a", 0.3338, 0, 0.0194], ["F", "2a", 0.5935, 0, 0.3017], ["F", "2a", 0.8498, 0, 0.0795], ["F", "4b", 0.2032, 0.2123, 0.6583], ["F", "4b", 0.209, 0.2862, 0.1666], ["F", "4b", 0.457, 0.2881, 0.9285], ["F", "4b", 0.4576, 0.2132, 0.4072]], "relaxed_in": "r²SCAN+rVV10", "starting_structure": "a calculated one from the Materials Project"}, "ground_state": {"method": "r²SCAN+rVV10", "program": "dft", "energy_above_hull_meV_per_atom": 17, "magnetic_order": "none"}, "notes_on_the_results": {"notes": ["Electrons, whose edge lies at the zone-boundary point k = (1, 0, −0.5): 17.0 mₑ at 11° from a, 44.7 along b and 160 at 11° from the normal to the ab plane, with a harmonic mean of 34.3. Within the layers the mass runs from 17.0 mₑ at 11° from a to 160 at 11° from the normal to the ab plane, with a harmonic mean of 30.7, or 25.3 with the heavier counted as 50. Their density-of-states mass, with all bands and valleys, is 17.7 mₑ. At the edge's own wavevector, the next band lies 0.12 eV higher. Among the states within 0.1 eV of the edge, that vertical distance falls to about 0.05 eV.", "HSE06 puts the conduction bottom near k = (0.42, 0.25, −0.25), so the electrons' masses may differ from these.", "The remaining notes are on the crystal's structure and ground state.", "The crystal's relaxation began in space group P1 with 20 atoms in the primitive cell, and ended within 0.03 Å of the higher symmetry of space group Cm.", "The crystal lies 17 meV per atom above another structure of this formula, one from our own calculations in space group P2_1/c."], "on_the_method": {"known_error": "We have no test on bands as narrow as its electrons' and holes', whose masses depend strongly on the functional, and whose real carriers often hop as small polarons."}}, "run_times": {"this_property": ["r²SCAN+rVV10 single point with band energies, 4 runs (20 atoms, 36 k-points): from 18 s (bands at 128 k-points) to 42 s (bands at 320 k-points) on 16 vCPUs (AMD EPYC), summing to 1.9 min.", "BoltzTraP2, band interpolation and Boltzmann transport (20 atoms, 9 bands, 387 irreducible k-points): 5 s on 4 vCPUs (AMD EPYC).", "Together these used 30 vCPU-minutes."]}}